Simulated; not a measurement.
{"material": "YPd2Sn", "space_group": "Fm-3m (225)", "method": "Plane-wave PAW DFT in our DFT code, on a perfect, fully ordered crystal, which may really be disordered, or stable only at another pressure or temperature. The main method, r²SCAN, relaxed it at 0 K within its space group, and searched its primitive cell for a lower electronic or magnetic state. Its Fermi surface is in r²SCAN, PBEsol, LAK (the meta-GGA of Lebeda, Aschebrock and Kümmel), HSE06 and r²SCAN with spin–orbit coupling, all from that structure and any moments, with no further search. Spin–orbit coupling is left out unless it's named. The interpolated bands were cut into sheets at a row of energies, for a thermal mean at 295 K, and Chambers's formula was summed over the electrons' semiclassical orbits on them, without magnetic breakdown. Except in any section on phonons, the scattering isn't calculated. Every state is assumed to have either the same mean free path λ or the same relaxation time, whose size then cancels from the weak-field Hall coefficient. In r²SCAN with spin–orbit coupling the sheets are the program's coarser ones, since the run with the usual ones failed. The Hall tensors for assumed scattering in r²SCAN with spin–orbit coupling, at 295 K, and any bands' parts of them, come instead from further runs, in which our own code summed the weak-field limit of Chambers's formula over the sheets' triangles, with no orbits. Those sheets were cut at the usual accuracy, though in r²SCAN with spin–orbit coupling without the program's optional refinement.", "definitions": "The Hall tensor R is that of E = (R B) × J, and is negative for electrons. Its mean is a third of its trace. The Hall density is 1/|eR|, from that mean, and counts the carriers only for a single round pocket. ρλ is the resistivity times an equal path, and its mean is that of the mean conductivity. The Hall mobility is the size of the mean R over the mean resistivity, so in an anisotropic metal it mixes directions. It's left out where the anisotropy is extreme, or puts it above the mobility for every choice of axes. The ballistic conductance is per area of the named plane. x lies along a, y in the plane of a and b, and z at right angles to both.", "tests": "Our tests, as shares of a Hall tensor's largest component (or of 0.5e-10 m³/C, if that is more), for assumed scattering: in the main method, finer meshes and sheets moved about 4,000 metals' tensors at 0 K by a median 0.3%, about one in 100 by over 10%, and the worst by 56%. Our own sum over the triangles stands in for the orbits where the usual sheets failed, where ρλ differs over tenfold between directions, or where the tensors at 0 and 295 K lie very far apart. In PBEsol, VASP with BoltzTraP2 repeated 131 cells of up to 8 atoms within a median 2.5% for equal paths and 5% for equal times, though a tenth were over about 20% off, and the worst 73%. The finer settings moved the mean transverse magnetoresistance at 100 T nm by a median 0.3% of itself and up to 20%, where it's over 0.001%. HSE06's k-mesh is twice as coarse as the others', and neither it nor the phonons' meshes were tested.", "lab_check": "Our Hall coefficients missed their lab check, which was fixed beforehand for equal paths. In 15 nonmagnetic compounds at room temperature, two of them silicides and none an aluminide, the main method's differed from the measured ones by a median 59%, with one sign wrong, and 5 of 14 elements' signs were wrong too. For equal times the compounds' differed by 57%, with no sign wrong. With the phonons' own scattering they differed by 39%, with no sign wrong, in the 14 that gave a value. Most of the measurements are of films or were read off figures, and three doubtful ones were left out. Other studies of three of our worst misses, which we looked for only afterwards, differ from those used by up to tenfold and lie nearer to ours, so these figures may overstate our errors up to twofold.", "series": ["Crystals in Fm-3m with 2 Pd, 1 Sn and 1 X in the primitive cell: Hall coefficients", "Crystals in Fm-3m with 2 Pd, 1 Y and 1 X in the primitive cell: Hall coefficients"], "doubts": ["Some of these results are doubtful; see the notes after them."], "with_the_phonons'_scattering": {"method": "The linearised Boltzmann equation was solved at 295 K, at each functional's own 0 K lattice and without spin–orbit coupling, with harmonic phonons and their couplings from density-functional perturbation theory. It leaves out thermal expansion, anharmonicity, defects and all other scattering. The mean free path is ρλ over the resistivity, averaged over three axes.", "by_method": {"RPBE": {"Hall_coefficient_1e-10_m3_C": 6.72, "resistivity_uohm_cm": 85.3, "mean_free_path_nm": 1.66, "Hall_mobility_cm2_V_s": 7.9, "cell_lengths_A": [6.863, 6.863, 6.863]}}, "no_result": {"r²SCAN": "Its harmonic phonons have imaginary modes, of up to 1.7i meV, beside which the scattering has no converged value.", "PBEsol": "Its harmonic phonons have imaginary modes, of up to 1.6i meV, beside which the scattering has no converged value."}, "the_resistivity's_lab_check": "This method missed its lab check. At room temperature the main method differed from the measured phonon-limited resistivities of 10 compounds by a factor of 1.6 on average (7 too low). Studies of one compound can differ by 70%. It differed from 16 less certain values, most of which include defects' resistance, by a factor of 1.9 on average (15 too low)."}, "Hall_coefficient_at_295_K_for_assumed_scattering_1e-10_m3_C": {"r²SCAN": {"equal_mean_free_paths": 3.56, "equal_relaxation_times": 4.01}, "PBEsol": {"equal_mean_free_paths": 3.11, "equal_relaxation_times": 4.15}, "LAK": {"equal_mean_free_paths": 3.79, "equal_relaxation_times": 3.97}, "HSE06": {"equal_mean_free_paths": 3.58, "equal_relaxation_times": 3.46}, "r²SCAN with spin–orbit coupling": {"equal_mean_free_paths": 3.58, "equal_relaxation_times": 3.9}}, "its_mean_for_equal_paths": {"sign": "All 5 methods with a value have it positive, though they share that assumption.", "range_across_methods_1e-10_m3_C": 0.68, "as_percent_of_their_mean_size": 19.0}, "from_that_mean": {"r²SCAN": {"sign": "as of holes", "Hall_density_1e22_per_cm3": 1.75, "Hall_density_per_atom": 0.338, "Hall_mobility_for_each_nm_of_path_cm2_V_s": 2.5}, "PBEsol": {"sign": "as of holes", "Hall_density_1e22_per_cm3": 2.01, "Hall_density_per_atom": 0.386, "Hall_mobility_for_each_nm_of_path_cm2_V_s": 2.21}, "LAK": {"sign": "as of holes", "Hall_density_1e22_per_cm3": 1.65, "Hall_density_per_atom": 0.317, "Hall_mobility_for_each_nm_of_path_cm2_V_s": 2.63}, "HSE06": {"sign": "as of holes", "Hall_density_1e22_per_cm3": 1.75, "Hall_density_per_atom": 0.336, "Hall_mobility_for_each_nm_of_path_cm2_V_s": 2.52}, "r²SCAN with spin–orbit coupling": {"sign": "as of holes", "Hall_density_1e22_per_cm3": 1.74, "Hall_density_per_atom": 0.335, "Hall_mobility_for_each_nm_of_path_cm2_V_s": 2.5}}, "by_band_in_r²SCAN_for_equal_paths": {"about": "The bands near the Fermi level, upwards in energy, but for those with next to no part. Two that a screw axis sticks together on a face of the zone count as one.", "bands": [{"percent_of_the_conductivity": 1.7, "part_of_the_mean_Hall_coefficient_1e-10_m3_C": 0.332}, {"percent_of_the_conductivity": 30.1, "part_of_the_mean_Hall_coefficient_1e-10_m3_C": 3.25}, {"percent_of_the_conductivity": 68.0, "part_of_the_mean_Hall_coefficient_1e-10_m3_C": 0.045}, {"percent_of_the_conductivity": 0.2, "part_of_the_mean_Hall_coefficient_1e-10_m3_C": -0.067}]}, "magnetoresistance": {"about": "The rise of the resistivity in a field, in % and to no finer than 0.001, for equal paths. It depends only on the field times the path. A mean is over fields and currents along x, y and z. These values have no lab check.", "transverse_mean": {"r²SCAN": {"100 T nm": 1.4, "1000 T nm": 39.0}, "PBEsol": {"100 T nm": 1.6, "1000 T nm": 43.0}, "LAK": {"100 T nm": 1.2, "1000 T nm": 35.0}, "HSE06": {"100 T nm": 1.3, "1000 T nm": 36.0}, "r²SCAN with spin–orbit coupling": {"100 T nm": 1.3, "1000 T nm": 39.0}}, "longitudinal_mean": {"r²SCAN": {"100 T nm": 1.1, "1000 T nm": 26.0}, "PBEsol": {"100 T nm": 1.2, "1000 T nm": 27.0}, "LAK": {"100 T nm": 0.94, "1000 T nm": 24.0}, "HSE06": {"100 T nm": 0.96, "1000 T nm": 24.0}, "r²SCAN with spin–orbit coupling": {"100 T nm": 1.1, "1000 T nm": 26.0}}}, "Fermi_surface": {"r²SCAN": {"rho_lambda_1e-16_ohm_m2": 14.3, "mean_speed_1e5_m_s": 6.05, "ballistic_conductance_1e15_S_m2": {"(001)": 0.506, "(110)": 0.527, "(111)": 0.539}}, "PBEsol": {"rho_lambda_1e-16_ohm_m2": 14.1, "mean_speed_1e5_m_s": 5.69, "ballistic_conductance_1e15_S_m2": {"(001)": 0.512, "(110)": 0.533, "(111)": 0.545}}, "LAK": {"rho_lambda_1e-16_ohm_m2": 14.4, "mean_speed_1e5_m_s": 5.86, "ballistic_conductance_1e15_S_m2": {"(001)": 0.497, "(110)": 0.522, "(111)": 0.536}}, "HSE06": {"rho_lambda_1e-16_ohm_m2": 14.2, "mean_speed_1e5_m_s": 7.05, "ballistic_conductance_1e15_S_m2": {"(001)": 0.507, "(110)": 0.53, "(111)": 0.543}}, "r²SCAN with spin–orbit coupling": {"rho_lambda_1e-16_ohm_m2": 14.4, "mean_speed_1e5_m_s": 5.94, "ballistic_conductance_1e15_S_m2": {"(001)": 0.501, "(110)": 0.524, "(111)": 0.535}}}, "at_0_K": {"Hall_coefficient_1e-10_m3_C": {"r²SCAN": {"equal_mean_free_paths": 3.61, "equal_relaxation_times": 4.03}}, "largest_change_of_a_component_with_finer_meshes_and_sheets_in_r²SCAN": {"equal_mean_free_paths": {"1e-10_m3_C": 0.004, "percent_of_the_largest_component": 0.1}, "equal_relaxation_times": {"1e-10_m3_C": 0.005, "percent_of_the_largest_component": 0.1}}}, "copper_calculated_likewise": {"Hall_coefficient_at_295_K_1e-10_m3_C": {"with_the_phonons'_scattering": {"r²SCAN": -0.399, "PBEsol": -0.389, "RPBE": -0.477}, "equal_mean_free_paths": {"r²SCAN": -0.357, "PBEsol": -0.358, "LAK": -0.35, "HSE06": -0.375}, "equal_relaxation_times": {"r²SCAN": -0.452, "PBEsol": -0.453, "LAK": -0.444, "HSE06": -0.472}}, "transverse_magnetoresistance_at_100_T_nm_percent": {"r²SCAN": 0.027, "PBEsol": 0.027, "LAK": 0.027, "HSE06": 0.028}}, "structure_in_r²SCAN": {"conventional_cell": {"lengths_A": [6.7522, 6.7522, 6.7522], "angles_deg": [90.0, 90.0, 90.0]}, "primitive_vectors_A": [[0.0, 3.3761, 3.3761], [3.3761, 0.0, 3.3761], [3.3761, 3.3761, 0.0]], "fractional_sites": [["Y", 0.0, 0.0, 0.0], ["Pd", 0.25, 0.25, 0.25], ["Pd", 0.75, 0.75, 0.75], ["Sn", 0.5, 0.5, 0.5]]}, "notes_on_the_results": {"doubts": ["Its lattice has imaginary harmonic phonons at 295 K in r²SCAN and PBEsol, of up to 1.7i meV. Whether the real crystal keeps this structure wasn't calculated. In r²SCAN the program warned that its phonons hadn't converged with their meshes."]}, "run_times": ["r²SCAN relaxation of the crystal, with a search for lower electronic states, in our DFT code (4 atoms): 111 s on 32 vCPUs (Intel Xeon).", "r²SCAN Fermi sheets at 295 K, with their orbits in a magnetic field, in our DFT code (4 atoms): 272 s on 16 vCPUs (Intel Xeon).", "r²SCAN Fermi sheets at 0 K, with their orbits in a magnetic field, in our DFT code, 2 runs (4 atoms): 11 to 47 s each on 16 vCPUs (AMD EPYC, Intel Xeon).", "PBEsol Fermi sheets at 295 K, with their orbits in a magnetic field, in our DFT code (4 atoms): 164 s on 16 vCPUs (Intel Xeon).", "LAK Fermi sheets at 295 K, with their orbits in a magnetic field, in our DFT code (4 atoms): 89 s on 16 vCPUs (Intel Xeon).", "HSE06 Fermi sheets at 295 K, with their orbits in a magnetic field, in our DFT code (4 atoms): 123 s on 16 vCPUs (Intel Xeon).", "r²SCAN with spin–orbit coupling Fermi sheets at 295 K, with their orbits in a magnetic field, in our DFT code, in which at least one calculation stopped for want of memory: 56 s on 16 vCPUs (Intel Xeon).", "r²SCAN with spin–orbit coupling Fermi sheets at 295 K, with their orbits in a magnetic field, in our DFT code (4 atoms): 24 s on 16 vCPUs (AMD EPYC).", "r²SCAN phonons and their Hall coefficient, in our DFT code (4 atoms): 301 s on 32 vCPUs (AMD EPYC).", "PBEsol relaxation of the crystal, with a search for lower electronic states, in our DFT code (4 atoms): 19 s on 32 vCPUs (AMD EPYC).", "PBEsol phonons and their Hall coefficient, in our DFT code (4 atoms): 639 s on 32 vCPUs (Intel Xeon).", "RPBE relaxation of the crystal, with a search for lower electronic states, in our DFT code (4 atoms): 30 s on 32 vCPUs (AMD EPYC 9755).", "RPBE phonons and their Hall coefficient, in our DFT code (4 atoms): 474 s on 32 vCPUs (Intel Xeon).", "r²SCAN with spin–orbit coupling Fermi sheets at 295 K, for the sum over their triangles, in our DFT code (4 atoms): 50 s on 16 vCPUs (AMD EPYC)."]}